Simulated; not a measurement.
{"formula": "NbPd2Pt4", "space_group": "C2/m", "property": "optical response and colour of a metal", "method": {"name": "r²SCAN", "program": "dft", "known_error": "In our tests on 21 metals, its reflectance near 633 nm missed the measured one by 4 percentage points in the median, but by 19 to 28 in copper, TiN and AuAl₂, and in an earlier test by 38 in VN."}, "notes": ["The spectrum is that of independent particles, without local fields or spin–orbit coupling. The free electrons' damping isn't calculated, but taken as 0.1 eV. The transitions between bands are smeared by 0.1 eV, and their lifetimes, which would smooth peaks and dips, are left out.", "A reflectance is a flat surface's at normal incidence, and the colour is that of its mirror reflection in daylight. They and ε are means over polarisations. The film is free-standing and has that mean ε, and the sunlight is AM1.5G. The sphere is far smaller than the wavelength, and a value for a range is a mean over photon energy.", "The lowest plasmon is taken as the first energy at which ε₁ rises through zero with an ε₂ under 2, or under 5 if that zero is sharp."], "structure": {"cell": {"a": 8.85, "b": 3.921, "c": 6.259, "beta": 98.33}, "sites": [["Nb", "2a", 0, 0, 0], ["Pd", "4i", 0.2859, 0, 0.864], ["Pt", "4i", 0.1459, 0, 0.4217], ["Pt", "4i", 0.4329, 0, 0.2835]], "relaxed_in": "r²SCAN", "starting_structure": "a calculated one from the Alexandria database"}, "values": {"unscreened_plasma_energy_of_free_electrons_eV": 3.64, "least_unscreened_plasma_energy_over_polarisations_eV": 3.06, "polarisation_of_plasmon_and_onset": "in the direction in which the crystal conducts best", "lowest_plasmon_eV": null, "interband_onset_eV": null, "reflectance_percent": {"450 nm": 66, "550 nm": 65, "633 nm": 64, "650 nm": 64}, "permittivity_at_633_nm": {"ε1": -2.3, "ε2": 34}, "interband_ε2": {"0.5 eV": 112, "0.75 eV": 81, "1 eV": 58, "1.25 eV": 52, "1.5 eV": 46, "2 eV": 34, "3 eV": 19, "5 eV": 6.3}, "plasmonic_quality_−ε1/ε2_at_633_nm": 0.07, "colour_CIELAB": {"L*": 84, "a*": 0, "b*": -1, "C*": 1}, "sunlight_absorbed_by_an_opaque_piece_percent": 33, "daylight_through_a_10_nm_film_percent": 12, "width_of_hyperbolic_range_eV": 0.0, "absorption_of_a_small_sphere_in_water_um2_per_um3": {"400 to 700 nm": 9.2, "700 to 1350 nm": 3.0}, "mean_interband_ε2_from_800_to_2500_nm": 66}, "ground_state": {"method": "r²SCAN", "program": "dft", "energy_above_hull_meV_per_atom": 58, "magnetic_order": "none"}, "notes_on_the_results": {"notes": ["The free electrons' plasma energy is 3.64 eV (3.9 at 3° from a, 3.9 along b and 3.1 nearly perpendicular to the ab plane). The plasmon is given for light polarised in the direction in which the crystal conducts best. That polarisation's ε₁ first rises through zero at 8.87 eV, but with an ε₂ of 3.2 that is too damped to count as a plasmon. With such a loss a zero counts only if its width is under a fifth of its energy, and this one's width is 7.49 eV. That polarisation has no plasmon up to 24 eV.", "For light polarised in the direction in which the crystal conducts best, the ε₂ of the transitions between bands is already over 1 at 0.3 eV, the lowest energy that is looked at, so no onset is given.", "At 633 nm, by axis, ε is −7.5 + 32i along b, −6.7 + 34i perpendicular to the bc plane and 7.4 + 37i along c. Depending on the polarisation, the reflectance runs from 61 to 65%, a contrast of 5 points by the unrounded values.", "The absorption of a small sphere of it in water has no strong, clear peak between 0.5 and 5 eV, but rises to 79 μm² per μm³ by 5 eV. The sphere's plasmon needs ε₁ near −3.5 and a small ε₂.", "From 0.49 eV to 2.22 eV, ε₁ is negative for one polarisation and positive for another. But to count as hyperbolic it has to be larger in size than ε₂ in both, and no such range is 0.05 eV wide. Within that stretch it comes nearest at 1.96 eV, where ε is −7.4 + 32i along b and 7.4 + 37i along c."]}, "run_times": {"this_property": ["r²SCAN single point with independent-particle optics (7 atoms, 576 k-points, 131 bands, k·p interpolation between the k-points): 5.0 min on 4 vCPUs (Intel Xeon)."]}}